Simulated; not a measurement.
{"formula": "Zr3Ir2PdZn2Al", "space_group": "Amm2", "property": "electric field gradients and quadrupole couplings", "method": {"name": "r²SCAN", "program": "our DFT code", "known_error": "These runs use's own PAW data, which differ from the ground state's."}, "notes": ["The gradients are for atoms at rest. Vzz is the tensor's principal value of largest size. A coupling is the size of eQVzz/h, for the isotope's tabulated quadrupole moment Q (Stone, IAEA, INDC(NDS)-0833, 2021). A site's number counts its element's sites in the structure's order.", "Spin–orbit coupling is left out, which can move the gradients at and beside Ir. In our tests it moved some heavy elements' by next to nothing, and Bi's in Bi₂Se₃ by over half."], "caution": "Some of these results are doubtful; see the notes after them.", "structure": {"cell": {"a": 3.394, "b": 12.631, "c": 7.199}, "sites": [["Zr", "2a", 0, 0, 0], ["Zr", "4d", 0, 0.2058, 0.3983], ["Ir", "4e", 0.5, 0.1634, 0.1044], ["Pd", "2a", 0, 0, 0.5949], ["Zn", "4e", 0.5, 0.1343, 0.7309], ["Al", "2b", 0.5, 0, 0.3384]], "relaxed_in": "r²SCAN", "starting_structure": "a calculated one from the Open Quantum Materials Database"}, "values": {"sites": {"Zr1": {"Vzz_1e21_V_per_m2": 6.15, "asymmetry": 0.24, "isotope": "91Zr", "quadrupole_coupling_size_MHz": 26.2, "highest_NQR_line_MHz": 7.76}, "Zr2": {"Vzz_1e21_V_per_m2": 6.12, "asymmetry": 0.18, "isotope": "91Zr", "quadrupole_coupling_size_MHz": 26.0, "highest_NQR_line_MHz": 7.76}, "Ir": {"Vzz_1e21_V_per_m2": 37.3, "asymmetry": 0.15, "Vzz_axis": "along a", "isotope": "191Ir", "quadrupole_coupling_size_MHz": 736, "highest_NQR_line_MHz": 369}, "Pd": {"Vzz_1e21_V_per_m2": 5.95, "asymmetry": 0.47, "isotope": "105Pd", "quadrupole_coupling_size_MHz": 95.0, "highest_NQR_line_MHz": 27.4}, "Zn": {"Vzz_1e21_V_per_m2": 2.69, "asymmetry": 0.4, "isotope": "67Zn", "quadrupole_coupling_size_MHz": 7.94, "highest_NQR_line_MHz": 2.31}, "Al": {"Vzz_1e21_V_per_m2": 0.94, "asymmetry": 0.4, "isotope": "27Al", "quadrupole_coupling_size_MHz": 3.33, "highest_NQR_line_MHz": 0.971}}}, "ground_state": {"method": "r²SCAN", "program": "our DFT code", "energy_above_hull_meV_per_atom": 9, "magnetic_order": "none"}, "notes_on_the_results": {"notes": ["By Löwdin's projections in our DFT code, Ir's d orbitals hold 8.09 electrons, and dxy + dx²−y² − (dxz + dyz)/2 − dz² is +0.04, with z along the axis of Vzz. These counts move charge from anions to cations, so they compare only between sites with like neighbours, and to about 0.03 electron. A positive imbalance makes Vzz more positive, but uneven p orbitals, which aren't counted, often outweigh it.", "The gradient at Pd is what is left of large parts that cancel. In our repeats of gradients over 0.3 × 10²¹ V/m² that passed our other checks, our DFT code's and VASP's sizes differed by over a quarter at 3 of 36 sites of Pd.", "The gradient at Ir is less sure than the known error says.", "At Zr1, Zr2, Pd, Zn and Al, a coarser mesh of k-points may change the gradient by up to a quarter, or by 0.04 × 10²¹ V/m² where it is small."]}, "run_times": {"this_property": ["Our DFT code, r²SCAN single point with electric field gradients (9 atoms, 2,688 k-points): 2.5 min on 4 vCPUs (Intel Xeon).", "Our DFT code, r²SCAN single point with electric field gradients on a coarser k-mesh as a check (9 atoms, 1,200 k-points): 58 s on 4 vCPUs (Intel Xeon).", "Our DFT code, r²SCAN single point (9 atoms, 600 k-points): 50 s on 4 vCPUs (AMD EPYC).", "Together these used 17 vCPU-minutes."]}}